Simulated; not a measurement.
{"step": "SiH3Cl* → SiH3* + Cl*", "covered_by": "CH2CHCH2*, 6 in the cell, or 3.8 a nm²", "face": "PtSi(011)", "about": "Part of a network of reactions for the thermal atomic layer deposition of PtSi on itself. The slab was cut from the crystal at rev-vdW-DF2's lattice (a = 5.657, b = 3.626, c = 5.967 Å), and is 8.2 Å thick, with its lowest 50% of atoms held and Si outermost. In rev-vdW-DF2 it had the lowest surface energy of 37 endings of 9 low-index faces that aren't polar, each in its smallest cell, at chemical potentials midway between those of the film's equilibria with its two neighbouring solids. In rev-vdW-DF2's tests of this slab with Cl, CO and an adatom, a finer k-mesh than the energies' moved an energy of adsorption by up to 0.02 eV (1.4%), and more held layers by 0.11 eV (9.7%), where the percentages are of those energies' mean size.", "method": "Plane-wave PAW DFT in our DFT code. rev-vdW-DF2 made the structures and vibrations, from starts that learned potentials proposed, and r²SCAN+rVV10, optB88-vdW and RPBE are single points on those structures. optB88-vdW is close kin to rev-vdW-DF2, so their agreement shows little. RPBE has no dispersion, so it binds large fragments too weakly, to the slab and to each other. A star marks what is adsorbed. Energies are electronic, with no zero-point energy unless they say so. PET-MAD ran with D3 dispersion. The slab is Pt48Si48, with its lowest 48 atoms held, in a cell of 1.58 nm² by 25 Å, with a dipole correction. Its k-mesh is 2×2 shifted for structures and 2×2 shifted for energies, which are extrapolated from a Gaussian smearing of 0.2 eV. Each energy had a search for lower electronic states. rev-vdW-DF2's also tested for a magnet, and the other methods have spin only where it found one. In a bond or a structure the slab's atoms are marked (s) and the layer's (l), and z is from the slab's highest atom under the layer alone. Atoms count as bonded within 1.22 times the sum of their covalent radii plus 0.1 Å, and hollows of different stacking aren't told apart. Wavenumbers are with the slab held still, so by the reduced mass the stretch of a bond to one of its atoms is too low, by up to about half where that atom is much the lighter. The layer is held still too, so the stretch of a heavy atom's bond to one of its light atoms can be several times too low. The layer's copies are spectators, and whatever the equation names is added to them. Every structure has that same count, which stay whole on the slab but are arranged anew, and its energy is taken against the layer alone, as its own search arranged it, which needn't be the lowest way. What is added can squeeze the spectators into the rest of a small cell, which can cost more than on a wide face at this coverage. Only a metal atom that is added, bare or in a complex, may bond to spectators, and not if one of its ligands is their like. Any other bond to one counts as another species, and so as another step. Whether such a layer would form, or last at a process's temperature, isn't tested here. Each reactant and product is at its lowest found, in a cell of its own with the whole layer. But SiH3Cl* was sought by landing the free molecule, so a lower form may lie behind a barrier. A path may pass through such a form, and the values still count from the given one.", "the_layer_alone_in_rev-vdW-DF2": {"copies_by_their_bonds": {"C to 1 Si": 4, "C to 1 Pt; C to 1 Si (×2)": 2}}, "search": "The learned potential PET-MAD began 18 scans and 40 guesses with the bonds half made, tried tops in 64 further arrangements of the spectators, and refined the lowest. DFT tried 3 of its lowest paths, and a lower one may exist. Moves between sites, of the spectators too, are taken to be faster than the step.", "known_errors": ["Against 15 barriers of small molecules on Ru, Rh, Ir and NiAl, derived from measurements (three are those of functionals that match molecular beams, one of them RPBE), the mean absolute error was 0.41 eV (46% of the mean size) in rev-vdW-DF2, 0.50 (55%) in r²SCAN+rVV10, 0.35 (39%) in optB88-vdW and 0.16 (18%) in RPBE. On average rev-vdW-DF2 put the 7 from the gas 0.56 eV (77%) too low, the 5 splittings on the surface 0.29 eV (31%) too low and the 3 recombinations 0.28 eV (22%) too high. In rev-vdW-DF2, 29 differences between them of over 0.2 eV (0.87 on average) were 58% off, and 86% had the right sign. So rev-vdW-DF2 missed our pass mark (0.2 eV and 25%, with differences under 50% off and 85% right in sign). RPBE met it. Trends between faces are barely tested. No measured case had a halogen, a precursor or a large ligand, or was on Mo or a silicide.", "That check is of clean faces. Among spectators only two values were checked, water's binding among O on Ru and CO's barrier to burning among O on Rh (with 0.44 of a layer, against the measured 0.5), and the mean absolute error was 0.18 eV (20% of the mean size) in rev-vdW-DF2, 0.33 (37%) in r²SCAN+rVV10, 0.18 (21%) in optB88-vdW and 0.27 (30%) in RPBE. These are too few for a pass.", "A lower arrangement may exist. A fragment that is no step's reactant has seldom had such a start.", "Of 161 random states and tops on covered faces, a search twice as long from another seed found one lower by over 0.1 eV for 29 (18%), by 1.12 eV at most, and only a higher one for 25. It found one for 1 of the 2 that had none.", "In 14 random cases with no spin in the narrower cells, VASP's r²SCAN+rVV10 gave the saddles' heights over their two ends within 0.008 eV of this program's on average (1.0% of their mean size), and 0.04 eV at worst."], "outcome": "The top is a saddle that was converged on DFT's forces, with a negative curvature along its mode. DFT relaxations from its two sides gave the structures before and after it. Those could stop at 0.05 eV/Å, so either may be a shelf and no true minimum.", "top_above_the_reactants_eV": {"covered": {"rev-vdW-DF2": 1.06, "r²SCAN+rVV10": 1.23, "optB88-vdW": 1.0, "RPBE": 1.48, "range": "0.48 eV, 40% of their mean size (0.23 eV without RPBE)"}, "clean": {"rev-vdW-DF2": 0.43, "r²SCAN+rVV10": 0.42, "optB88-vdW": 0.51, "RPBE": 0.7}}, "top_above_the_free_molecule_eV": {"covered": {"rev-vdW-DF2": 0.7, "r²SCAN+rVV10": 0.85, "optB88-vdW": 0.52, "RPBE": 1.72, "range": "1.20 eV, 127% of their mean size (0.33 eV without RPBE)", "signs": "agree"}, "clean": {"rev-vdW-DF2": 0.12, "r²SCAN+rVV10": 0.07, "optB88-vdW": 0.11, "RPBE": 0.88}}, "top_above_the_products_eV": {"covered": {"rev-vdW-DF2": 1.77, "r²SCAN+rVV10": 1.95, "optB88-vdW": 1.95, "RPBE": 2.25, "range": "0.48 eV, 24% of their mean size (0.18 eV without RPBE)"}, "clean": {"rev-vdW-DF2": 1.8, "r²SCAN+rVV10": 2.06, "optB88-vdW": 1.81, "RPBE": 2.08}}, "reaction_energy_eV": {"covered": {"rev-vdW-DF2": -0.72, "r²SCAN+rVV10": -0.72, "optB88-vdW": -0.95, "RPBE": -0.77, "range": "0.23 eV, 29% of their mean size (0.23 eV without RPBE)", "signs": "agree"}, "clean": {"rev-vdW-DF2": -1.37, "r²SCAN+rVV10": -1.64, "optB88-vdW": -1.31, "RPBE": -1.38}}, "rise_of_the_top_from_the_clean_face_eV": {"rev-vdW-DF2": 0.59, "r²SCAN+rVV10": 0.78, "optB88-vdW": 0.41, "RPBE": 0.83, "range": "0.42 eV, 64% of their mean size (0.37 eV without RPBE)", "signs": "agree"}, "rates": {"about": "By transition-state theory, at kT/h over the highest in free energy of the top and the two sides, with no tunnelling, diffusion or count of equivalent paths. Where two fragments meet, a constant is per site, and is to be multiplied by both coverages. The adsorbate's atoms vibrate harmonically on a rigid slab, with imaginary modes and those under 50 cm⁻¹ raised to that, which understates the entropy of what is loosely bound. They leave out the layer's own vibrations and the entropy of its arrangements.", "°C": [200, 300, 400], "forward": {"rev-vdW-DF2_zero_point_change_to_the_top_eV": -0.03, "rev-vdW-DF2_prefactor_over_the_top_at_300_°C_per_s": "1.8e+11", "log10_rate_constant_per_s": {"rev-vdW-DF2": [0.3, 2.2, 3.6], "r²SCAN+rVV10": [-1.5, 0.7, 2.3], "optB88-vdW": [0.9, 2.7, 4.0], "RPBE": [-4.2, -1.5, 0.4], "range": [5.1, 4.2, 3.6], "range_without_RPBE": [2.4, 2.0, 1.7]}}, "backward": {"rev-vdW-DF2_zero_point_change_to_the_top_eV": 0.0, "rev-vdW-DF2_prefactor_over_the_top_at_300_°C_per_s": "4.7e+12", "log10_rate_constant_per_s": {"rev-vdW-DF2": [-6.2, -2.9, -0.6], "r²SCAN+rVV10": [-8.0, -4.4, -1.9], "optB88-vdW": [-8.1, -4.4, -1.9], "RPBE": [-11.2, -7.0, -4.1], "range": [5.0, 4.1, 3.5], "range_without_RPBE": [1.9, 1.5, 1.3]}}, "from_the_gas": {"about": "Of an ideal gas that is trapped at every collision, and then either leaves or takes this step, on 15 sites a nm². It assumes a free way to where the path begins, which may be a ready hole in the layer, so the real chance may be orders of magnitude lower.", "collisions_per_site_and_s_at_10_Pa": [9900.0, 9000.0, 8300.0], "log10_chance_per_collision_if_the_way_in_is_free": {"rev-vdW-DF2": [-11.4, -10.0, -8.9], "r²SCAN+rVV10": [-13.0, -11.3, -10.0], "optB88-vdW": [-9.5, -8.3, -7.5], "RPBE": [-22.2, -18.9, -16.5], "range": [12.7, 10.6, 9.0], "range_without_RPBE": [3.5, 3.0, 2.5]}}}, "in_rev-vdW-DF2": {"apart": {"SiH3Cl*": "it lies clear of the slab", "Cl*": "Cl to 1 Si", "SiH3*": "Si to 1 Si"}, "along_the_path": {"before": {"eV_against_the_top_on_the_structures_mesh": -0.78, "parting_Si1–Cl5_Å": 2.08, "bonded": "it lies clear of the slab"}, "top": {"eV_against_the_top_on_the_structures_mesh": 0.0, "parting_Si1–Cl5_Å": 2.31, "bonded": "Si to 1 Pt; Cl to 1 Si"}, "after": {"eV_against_the_top_on_the_structures_mesh": -1.43, "parting_Si1–Cl5_Å": 3.46, "bonded": "Si to 1 Pt; Cl to 1 Si"}}, "at_the_top": {"bonds_to_the_slab_Å": {"Si1–Pt(s)": [2.94], "Cl5–Si(s)": [2.6]}, "own_bonds_Å": {"Si1–H2": 1.5, "Si1–H3": 1.48, "Si1–H4": 1.48, "Si1–Cl5": 2.31}, "bader_charge_e": -0.16, "bader_charges_e": {"Si1": 2.42, "H2": -0.65, "H3": -0.63, "H4": -0.63, "Cl5": -0.67}, "work_function_eV": {"the_layer_alone": 4.15, "with_it": 4.39}, "wavenumbers_cm-1": "205i 68 97 100 126 213 330 577 658 753 795 973 2094 2112 2191", "to_the_nearest_spectators_Å": ["Cl5–H(l) 2.64", "Cl5–H(l) 2.71", "H3–H(l) 2.75"], "structure_Å": "Si1 0.00 0.00 1.77; H2 -0.76 0.41 3.00; H3 -0.71 -1.13 1.13; H4 1.07 1.00 1.56; Cl5 1.53 -1.59 2.46; Pt(s) -1.02 0.99 -0.81; Si(s) 1.55 -2.28 -0.04; H(l) 3.59 0.06 2.43; H(l) 1.64 -4.29 2.63; H(l) -3.07 -2.27 1.97"}}, "notes": ["In RPBE the reactant lies above the free molecule at this structure, so barriers and rates from that state mean little there."], "run_times": ["a search for a fragment's layers with the learned potential PET-MAD (208 atoms): 12,442 s on 16 vCPUs (AMD EPYC).", "anneals by molecular dynamics, and relaxations with a learned potential, and not DFT (144 atoms): 141 s on one shared H100.", "relaxations with a learned potential, and not DFT (144 atoms): 2 s on one shared H100.", "rev-vdW-DF2 relaxation of a slab in our DFT code, 4 runs (144 atoms): 504 to 776 s each on 16 vCPUs (AMD EPYC).", "rev-vdW-DF2 single point on a slab in our DFT code, with a search for lower electronic states, 4 runs (144 to 149 atoms): 60 to 1,048 s each on 16 vCPUs (AMD EPYC, Intel Xeon).", "a search for a fragment's poses with the learned potential PET-MAD (101 atoms): 316 s on 16 vCPUs (Intel Xeon).", "a search for a step's saddles with the learned potential PET-MAD, 2 runs (101 to 149 atoms): 1,484 to 3,196 s each on 16 vCPUs (AMD EPYC, Intel Xeon).", "a search for a fragment's poses among spectators with the learned potential PET-MAD (149 atoms): 797 s on 16 vCPUs (AMD EPYC).", "rev-vdW-DF2 search for a saddle and its ends in our DFT code, with the learned potential PET-MAD choosing the steps (149 atoms): 1,560 s on 16 vCPUs (Intel Xeon).", "r²SCAN+rVV10 single point on a slab in our DFT code, with a search for lower electronic states, 2 runs (144 to 149 atoms): 259 to 285 s each on 16 vCPUs (AMD EPYC, Intel Xeon).", "optB88-vdW single point on a slab in our DFT code, with a search for lower electronic states, 2 runs (144 to 149 atoms): 73 to 75 s each on 16 vCPUs (AMD EPYC, Intel Xeon).", "RPBE single point on a slab in our DFT code, with a search for lower electronic states, 2 runs (144 to 149 atoms): 45 to 58 s each on 16 vCPUs (AMD EPYC, Intel Xeon).", "rev-vdW-DF2 force constants of an adsorbate by finite differences in our DFT code (149 atoms): 834 s on 16 vCPUs (Intel Xeon)."]}